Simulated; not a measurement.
{"formula": "RbNaCa2I6", "space_group": "R3", "property": "relaxed structure and formation energy", "method": {"name": "r²SCAN+rVV10", "program": "our DFT code"}, "notes": ["A learned potential took the relaxation's first steps, and DFT finished it. No distortion of lower symmetry was looked for, except any that an order of spins or orbitals brings, so the crystal may be unstable against one.", "The values with spin–orbit coupling rest on a further run, with no atom moved. All the others leave it out. In our tests on six compounds, our DFT code and VASP differed by 0.01 eV per atom on average in the coupling's effect on the formation energy.", "The hull is built from a list of measured and predicted phases of these elements, in the same method. Most of those were relaxed by a learned potential and then loosely by DFT, which in a few left the potential's cell as it was.", "A label such as Ca1 counts that element's sites, in the structure's order.", "The formation energy is relative to bcc Rb, bcc Na, fcc Ca and solid I₂.", "Our list of phases has no other structure of this formula, so none was compared.", "The gap of a halide in r²SCAN+rVV10 is typically 25 to 35% too narrow, by our tests.", "With spin–orbit coupling a gap in r²SCAN+rVV10 is usually too narrow, so it needn't be nearer the real one than the gap without."], "values": {"formation_energy_eV_per_atom": -1.708, "energy_above_hull_meV_per_atom": 51, "cohesive_energy_eV_per_atom": 3.22, "band_gap_eV": 4.56, "gap_is_direct": true, "least_direct_gap_eV": 4.56, "density_g_per_cm3": 3.78, "volume_Å3_per_atom": 41.78, "magnetic_order": "none", "formation_energy_with_spin_orbit_eV_per_atom": -1.691, "band_gap_with_spin_orbit_eV": 4.28, "least_direct_gap_with_spin_orbit_eV": 4.28, "dimensions_of_bonding": 3, "is_polar": true, "nearest_neighbours_Å": {"Ca–I": 3.09, "Na–I": 3.26, "Rb–I": 3.5}, "neighbours": {"Rb": "6 I (3 at 3.50 and 3 at 3.77 Å) [RbI₆ octahedron, angles 73 to 114°]", "Na": "6 I (3 at 3.26 and 3 at 3.29 Å) [NaI₆ octahedron, angles 79 to 105°]", "Ca1": "6 I (3 at 3.12 and 3 at 3.13 Å) [CaI₆ octahedron, angles 84 to 96°]", "Ca2": "6 I (3 at 3.09 and 3 at 3.14 Å) [CaI₆ octahedron, angles 83 to 94°]", "I1": "2 Ca at 3.12 and 3.14 Å, 1 Na at 3.26 Å and 1 Rb at 3.77 Å", "I2": "2 Ca at 3.09 and 3.13 Å, 1 Na at 3.29 Å and 1 Rb at 3.50 Å"}, "lowest_mixture_of_other_formulas": [{"formula": "RbCaI3", "space_group": "Pnma", "share_of_atoms": 0.5, "formation_energy_eV_per_atom": -1.82, "structure_is_from": "the Materials Project"}, {"formula": "CaI2", "space_group": "P-3m1", "share_of_atoms": 0.3, "formation_energy_eV_per_atom": -1.849, "structure_is_from": "the Materials Project"}, {"formula": "NaI", "space_group": "Fm-3m", "share_of_atoms": 0.2, "formation_energy_eV_per_atom": -1.472, "structure_is_from": "the Materials Project"}], "energy_above_that_mixture_meV_per_atom": 51}, "structure": {"cell": {"a": 8.236, "c": 21.336}, "sites": [["Rb", "3a", 0, 0, 0], ["Na", "3a", 0, 0, 0.4776], ["Ca", "3a", 0, 0, 0.2805], ["Ca", "3a", 0, 0, 0.7886], ["I", "9b", 0.0053, 0.3656, 0.5383], ["I", "9b", 0.0095, 0.593, 0.0402]], "relaxed_in": "r²SCAN+rVV10", "before_relaxation": {"source": "a calculated one from the Alexandria database", "space_group": "R3", "cell": {"a": 8.348, "c": 21.826}, "sites": [["Rb", "3a", 0, 0, 0], ["Na", "3a", 0, 0, 0.479], ["Ca", "3a", 0, 0, 0.2808], ["Ca", "3a", 0, 0, 0.7898], ["I", "9b", 0.0051, 0.3694, 0.5388], ["I", "9b", 0.0106, 0.5898, 0.0414]]}}, "notes_on_the_results": {"notes": ["Through its 6 I, Na shares a face with 1 Ca, edges with 3 Ca, and corners with 3 Ca. Through its 6 I, Ca1 shares a face with 1 Na, and corners with 3 Na and 6 Ca (Ca–I–Ca 138 to 152°). Through its 6 I, Ca2 shares edges with 3 Na, and corners with 6 Ca (Ca–I–Ca 138 to 152°). That count leaves out Rb.", "No moments survive from a start with parallel spins.", "The band gap is direct, at Γ."], "on_the_method": {"known_error": "On compounds with a large volume per atom in our tests, it missed measured formation enthalpies by 0.06 eV per atom and volumes by 1.7% on average. Its competing phases and elements may have used any of our builds. Put on one zero, their energies agreed within 0.13 meV per atom in nine of ten, but about one magnetic run in fifty ended in another state."}}, "run_times": {"relaxation_and_ground_state": ["The learned potential PET-MAD, first guess at the structure, which DFT may not use (10 atoms): 9 s on 4 vCPUs (Intel Xeon).", "Our DFT code, r²SCAN+rVV10 single point, 2 runs (10 atoms): 13 s (16 k-points) and 31 s (3×3×3 k-mesh, spin-polarised) on 4 vCPUs (Intel Xeon).", "Our DFT code, r²SCAN+rVV10 relaxation, 2 runs (10 atoms): 18 s (98 k-points, 2 steps) and 26 s (3×3×3 k-mesh, 6 steps) on 16 vCPUs (Intel Xeon).", "Our DFT code, r²SCAN+rVV10 single point with band energies (10 atoms, 3×3×3 k-mesh, bands at 43 k-points): 13 s on 16 vCPUs (Intel Xeon).", "Our DFT code, r²SCAN+rVV10 single point with band energies (10 atoms, 3×3×3 k-mesh, bands at 3 k-points): 19 s on 4 vCPUs (Intel Xeon).", "Our DFT code, r²SCAN+rVV10+SOC single point with band energies, 2 runs (10 atoms, 16 k-points): 16 s (bands at 8 k-points) and 18 s (with a search for the band edges over many further k-points) on 16 vCPUs (Intel Xeon).", "Together these used 29 vCPU-minutes."]}}